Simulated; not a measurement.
{"fragment": "CH2CC", "formula": "C3H2", "face": "IrAl(110)", "about": "Part of a network of reactions for the thermal atomic layer deposition of IrAl on itself. The slab was cut from the crystal at rev-vdW-DF2's lattice (a = 3.006 Å), and is 6.5 Å thick, with its lowest 50% of atoms held and Al and Ir outermost. In rev-vdW-DF2 it had the lowest surface energy, by only 1 to 3%, of 8 endings of 5 low-index faces that aren't polar, each in its smallest cell, at chemical potentials midway between those of the film's equilibria with its two neighbouring solids. In rev-vdW-DF2's tests of this slab with Cl, CO and an adatom, a finer k-mesh than the energies' moved an energy of adsorption by up to 0.04 eV (2.2%), a wider cell (where the site was the same) by 0.02 eV (1.0%), and more held layers by 0.08 eV (4.1%), where the percentages are of those energies' mean size.", "method": "Plane-wave PAW DFT. rev-vdW-DF2 made the structures and vibrations, from starts that learned potentials proposed, and r²SCAN+rVV10, optB88-vdW and RPBE are single points on those structures. optB88-vdW is close kin to rev-vdW-DF2, so their agreement shows little, and RPBE has no dispersion, so it binds large fragments too weakly. A star marks what is adsorbed. Each fragment is alone in its cell on a clean face, where a film that grows is crowded and rough. Energies are electronic, with no zero-point energy unless they say so. The slab is Al32Ir32, with its lowest 32 atoms held, in a cell of 1.02 nm² by 22.5 Å, with a dipole correction. Its k-mesh is 2×2 shifted for structures and 3×3 for energies, which are extrapolated from a Gaussian smearing of 0.2 eV. Each energy had a search for lower electronic states. rev-vdW-DF2's also tested for a magnet, and the other methods have spin only where it found one. Free molecules and solids were relaxed in rev-vdW-DF2 too, in cells and meshes of their own, and each method has one cutoff for them and the slab. Atoms count as bonded within 1.22 times the sum of their covalent radii plus 0.1 Å, and hollows of different stacking aren't told apart. Wavenumbers are with the slab held still, so by the reduced mass the stretch of a bond to one of its atoms is too low, by up to about half where that atom is much the lighter.", "search": "The learned potential PET-MAD relaxed 112 starts, which were made by docking it at random sites. It then tried 64 changes to the lowest. Another learned potential relaxed 144 more starts. DFT relaxed 3 of the proposed structures.", "known_errors": ["Against 9 binding energies of H, O and small molecules on Ru, Rh and Ir, derived from measurements, the mean absolute error was 0.33 eV (29% of the mean size) in rev-vdW-DF2, 0.49 (43%) in r²SCAN+rVV10, 0.33 (29%) in optB88-vdW and 0.29 (25%) in RPBE. In rev-vdW-DF2, all of them were too strong. RPBE's error is mostly that of NH₃ and two alkanes, which it binds too weakly or not at all. In rev-vdW-DF2, 7 differences between them of over 0.2 eV (0.61 on average) were 25% off, and 100% had the right sign. So rev-vdW-DF2 missed our pass mark (0.2 eV and 25%, with differences under 50% off and 85% right in sign). Trends between faces are barely tested. No measured case had a halogen, a precursor or a large ligand, or was on Mo or a compound.", "A random 75 early fragments were searched again, about three times as hard and from another seed. In rev-vdW-DF2 that found a state over 0.1 eV lower (3% of a mean formation energy) in 6 of them, by at most 0.8 eV. The larger ones among them had had about 50 to 65 starts on PET-MAD, where later ones have 112."], "formation_energy_eV": {"reaction": "3 CH4(g) → CH2CC* + 5 H2(g)", "rev-vdW-DF2": 4.0, "r²SCAN+rVV10": 4.23, "optB88-vdW": 4.09, "RPBE": 4.95, "range": "0.95 eV, 22% of their mean size (0.23 eV without RPBE)", "signs": "agree"}, "in_rev-vdW-DF2": {"bonded": "C to 2 Al and 1 Ir (×2); C to 1 Ir", "bonds_to_the_slab_Å": {"C1–Ir(s)": [1.94], "C1–Al(s)": [2.24, 2.24], "C2–Ir(s)": [2.17], "C2–Al(s)": [2.36, 2.36], "C3–Ir(s)": [2.19]}, "own_bonds_Å": {"C1–C2": 1.33, "C2–C3": 1.42, "C3–H4": 1.09, "C3–H5": 1.09}, "bader_charge_e": -1.06, "bader_charges_e": {"C1": -0.59, "C2": -0.55, "C3": -0.04, "H4": 0.06, "H5": 0.06}, "work_function_eV": {"clean": 5.22, "with_it": 4.81}, "d_band_centre_of_the_bonded_atoms_when_clean_eV": -1.69, "largest_move_of_a_slab_atom_Å": 0.23, "wavenumbers_cm-1": "150 250 292 322 384 416 520 724 904 966 996 1390 1627 3013 3092", "poses_and_their_eV_above_it_on_the_structures_mesh": [["C to 2 Al and 1 Ir (×2); C to 1 Ir", 0.0], ["C to 1 Al and 2 Ir; C to 1 Al and 1 Ir; C to 1 Ir", 0.28]], "structure_Å": "C1 0.00 0.00 1.16; C2 -1.06 0.75 1.41; C3 -2.10 1.48 2.06; H4 -1.81 2.41 2.56; H5 -2.88 0.90 2.56; Al(s) 0.41 1.80 -0.10; Al(s) -1.56 -0.99 -0.10; Ir(s) 1.16 -0.82 -0.16; Ir(s) -2.33 1.65 -0.11"}, "run_times": ["a search for a fragment's poses with the learned potential PET-MAD (69 atoms): 208 s on 16 vCPUs (AMD EPYC).", "relaxations with a learned potential, and not DFT (69 atoms): 15 s on one shared H100.", "rev-vdW-DF2 relaxation of a slab, 4 runs (64 to 69 atoms): 18 to 90 s each on 16 vCPUs (AMD EPYC, Intel Xeon).", "rev-vdW-DF2 single point on a slab, with a search for lower electronic states, 3 runs (64 to 69 atoms): 18 to 173 s each on 16 vCPUs (AMD EPYC).", "r²SCAN+rVV10 single point on a slab, with a search for lower electronic states, 2 runs (64 to 69 atoms): 67 to 73 s each on 16 vCPUs (AMD EPYC).", "optB88-vdW single point on a slab, with a search for lower electronic states, 2 runs (64 to 69 atoms): 24 to 31 s each on 16 vCPUs (AMD EPYC).", "RPBE single point on a slab, with a search for lower electronic states, 2 runs (64 to 69 atoms): 18 to 43 s each on 16 vCPUs (AMD EPYC, Intel Xeon).", "rev-vdW-DF2 force constants of an adsorbate by finite differences in the DFT code (69 atoms): 414 s on 16 vCPUs (AMD EPYC)."]}